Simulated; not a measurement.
{"formula": "Mg2HgZn2Se5", "space_group": "I-4m2", "property": "second-order optical susceptibility", "method": {"name": "r²SCAN perturbation theory to third order, for the electrons at low frequency with the ions held, on the structure from r²SCAN+rVV10", "program": "The DFT code, with our own scripts for the figures over directions", "known_error": "In our tests on CdTe, ZnGeP₂, GaAs and ZnO, whose gaps in r²SCAN are under 1.5 eV, the largest entries were 1.2, 1.2, 1.35 and 3.2 times those measured with infrared light (ZnO's by Zu et al., arXiv:2304.14532), and a smaller entry was far rougher."}, "notes": ["The response has local fields but no excitons, and keeps r²SCAN's own gap, which is about 1.4 eV on its k-mesh, though a mesh can miss the band edges.", "d is half of χ⁽²⁾, in Voigt's notation with x, y and z along a, b and c. Symmetry, and Kleinman's at low frequency, gives the entries that aren't listed, and all change sign in the inverted crystal.", "A powder's d is Kurtz and Perry's root mean square over orientations, which ignores phase matching. The largest d is a size, without its sign.", "Miller's ratio is the powder's d over the cube of the mean linear susceptibility.", "The tests that give the known error had no compound of Hg.", "The values leave out spin–orbit coupling.", "The remaining notes are on the crystal's structure and ground state.", "The gap in r²SCAN+rVV10 is typically 20 to 30% too narrow, by our tests."], "structure": {"cell": {"a": 4.123, "c": 29.506}, "sites": [["Mg", "4e", 0, 0, 0.1987], ["Hg", "2a", 0, 0, 0], ["Zn", "4e", 0, 0, 0.3985], ["Se", "2c", 0, 0.5, 0.25], ["Se", "4f", 0, 0.5, 0.0562], ["Se", "4f", 0, 0.5, 0.6475]], "relaxed_in": "r²SCAN+rVV10", "starting_structure": "a calculated one, made by putting other elements into a structure from the Materials Project or the Crystallography Open Database and relaxing it with the learned potential PET-OMat"}, "values": {"powder_d_pm_per_V": 21.6, "largest_d_with_pump_and_harmonic_polarised_alike_pm_per_V": 29.5, "light_polarised_for_that_d": "at θ = 55° from z and φ = 0° from x", "d_pm_per_V": {"d31": -25.5}, "refractive_indices_for_light_polarised": {"across c": 2.485, "along c": 2.401}, "miller_ratio_pm_per_V": 0.169}, "ground_state": {"method": "r²SCAN+rVV10", "program": "dft", "energy_above_hull_meV_per_atom": 29, "magnetic_order": "none"}, "run_times": {"this_property": ["r²SCAN DFPT Raman tensors and χ⁽²⁾ with their ground state (10 atoms, 49 k-points, 200-point k-mesh for the density and further k-points of its own for the field's response): 5.6 min on 16 vCPUs (AMD EPYC)."]}}